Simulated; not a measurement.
{"formula": "MnSn2F6", "space_group": "C2/c", "property": "infrared spectrum", "method": {"name": "r²SCAN+U (U = 1.7 eV on Mn), from the harmonic vibrations at Γ and the Born charges, with those charges from Berry phases, and with the electronic permittivity in HSE06", "program": "dft", "known_error": "In our tests of r²SCAN on 200 measured infrared and Raman lines of 41 crystals, half of the frequencies were within 1.6% and nine in ten within 7%, soft ones worst, but no intensity was compared with a measurement; none of those tests was on a magnet."}, "notes": ["In our tests HSE06's electronic permittivity was 5% below the measured one in MnO, and 7 to 25% below PBEsol+U's in four oxides.", "By symmetry, the optical modes are 13Ag + 14Bg, seen in Raman spectra alone; and 12Au + 12Bu, seen in infrared spectra alone.", "Only a few kinds of bond are examined in naming a mode's motion, so it may also stretch others.", "The lines are at their harmonic, transverse frequencies, and a negative one is imaginary. Stability away from Γ wasn't calculated. Intensities are areas, averaged over directions and for a mole of the formula as it's written. A relative one has the largest as 100, and is null where symmetry forbids the line. Brackets give the direction of the field that is absorbed. Only the main shares of the kinetic energy are given.", "The values leave out spin–orbit coupling.", "The remaining notes are on the crystal's structure and ground state.", "In our tests on five chlorides and bromides, the gap in r²SCAN with a U was up to 1.5 eV too narrow. We have tested no fluoride, whose gap may be several eV too narrow.", "r²SCAN+U can choose the wrong magnetic order, or give one to a crystal that really has none."], "caution": "Some of these results are doubtful; see the notes after them.", "values": {"infrared_active_lines": 24, "strongest_line_cm-1": null, "as_calculated_for_the_unstable_structure": {"strongest_line_cm-1": 359, "its_intensity_km_per_mol": 454, "total_intensity_km_per_mol": 2787, "highest_polar_longitudinal_frequency_cm-1": 487, "lines": [{"frequency_cm-1": -22, "symmetry": "Au (∥ b)", "relative_intensity": 46, "raman_active": false, "kinetic_energy": "Sn 57%, F 28%, Mn 16%"}, {"frequency_cm-1": 47, "symmetry": "Bu (⊥ b)", "relative_intensity": 7, "raman_active": false, "kinetic_energy": "F 80%"}, {"frequency_cm-1": 55, "symmetry": "Bu (⊥ b)", "relative_intensity": 21, "raman_active": false, "kinetic_energy": "Sn 85%"}, {"frequency_cm-1": 57, "symmetry": "Bg", "relative_intensity": null, "raman_active": true, "kinetic_energy": "Sn 82%, F 16%"}, {"frequency_cm-1": 61, "symmetry": "Bg", "relative_intensity": null, "raman_active": true, "kinetic_energy": "Sn 85%"}, {"frequency_cm-1": 62, "symmetry": "Ag", "relative_intensity": null, "raman_active": true, "kinetic_energy": "Sn 62%, F 33%"}, {"frequency_cm-1": 69, "symmetry": "Au (∥ b)", "relative_intensity": 8, "raman_active": false, "kinetic_energy": "Sn 69%, F 31%"}, {"frequency_cm-1": 72, "symmetry": "Ag", "relative_intensity": null, "raman_active": true, "kinetic_energy": "Sn 61%, F 38%"}, {"frequency_cm-1": 84, "symmetry": "Bu (⊥ b)", "relative_intensity": 10, "raman_active": false, "kinetic_energy": "F 69%, Mn 16%"}, {"frequency_cm-1": 89, "symmetry": "Bg", "relative_intensity": null, "raman_active": true, "kinetic_energy": "Sn 64%, F 22%"}, {"frequency_cm-1": 102, "symmetry": "Ag", "relative_intensity": null, "raman_active": true, "kinetic_energy": "Sn 79%, F 19%"}, {"frequency_cm-1": 113, "symmetry": "Au (∥ b)", "relative_intensity": 19, "raman_active": false, "kinetic_energy": "F 74%, Sn 20%"}, {"frequency_cm-1": 118, "symmetry": "Ag", "relative_intensity": null, "raman_active": true, "kinetic_energy": "F 67%, Sn 16%, Mn 16%"}, {"frequency_cm-1": 122, "symmetry": "Bg", "relative_intensity": null, "raman_active": true, "kinetic_energy": "F 83%"}, {"frequency_cm-1": 123, "symmetry": "Bu (⊥ b)", "relative_intensity": 25, "raman_active": false, "kinetic_energy": "F 61%, Mn 21%, Sn 18%"}, {"frequency_cm-1": 128, "symmetry": "Au (∥ b)", "relative_intensity": 16, "raman_active": false, "kinetic_energy": "Sn 63%, F 27%"}, {"frequency_cm-1": 139, "symmetry": "Ag", "relative_intensity": null, "raman_active": true, "kinetic_energy": "F 70%, Sn 23%"}, {"frequency_cm-1": 147, "symmetry": "Bg", "relative_intensity": null, "raman_active": true, "kinetic_energy": "F 81%, Mn 19%"}, {"frequency_cm-1": 157, "symmetry": "Bg", "relative_intensity": null, "raman_active": true, "kinetic_energy": "F 93%"}, {"frequency_cm-1": 166, "symmetry": "Ag", "relative_intensity": null, "raman_active": true, "kinetic_energy": "F 90%"}, {"frequency_cm-1": 167, "symmetry": "Au (∥ b)", "relative_intensity": 39, "raman_active": false, "kinetic_energy": "F 89%"}, {"frequency_cm-1": 169, "symmetry": "Bu (⊥ b)", "relative_intensity": 42, "raman_active": false, "kinetic_energy": "F 84%"}, {"frequency_cm-1": 181, "symmetry": "Au (∥ b)", "relative_intensity": 0, "raman_active": false, "kinetic_energy": "F 98%"}, {"frequency_cm-1": 183, "symmetry": "Ag", "relative_intensity": null, "raman_active": true, "kinetic_energy": "F 68%, Mn 30%"}, {"frequency_cm-1": 184, "symmetry": "Bu (⊥ b)", "relative_intensity": 2, "raman_active": false, "kinetic_energy": "F 86%", "motion": "stretches Sn–F"}, {"frequency_cm-1": 190, "symmetry": "Bg", "relative_intensity": null, "raman_active": true, "kinetic_energy": "Mn 48%, F 46%"}, {"frequency_cm-1": 199, "symmetry": "Bu (⊥ b)", "relative_intensity": 9, "raman_active": false, "kinetic_energy": "F 57%, Mn 33%"}, {"frequency_cm-1": 212, "symmetry": "Ag", "relative_intensity": null, "raman_active": true, "kinetic_energy": "F 81%, Sn 19%"}, {"frequency_cm-1": 215, "symmetry": "Bg", "relative_intensity": null, "raman_active": true, "kinetic_energy": "F 77%, Sn 17%", "motion": "stretches Sn–F"}, {"frequency_cm-1": 225, "symmetry": "Bg", "relative_intensity": null, "raman_active": true, "kinetic_energy": "F 67%, Mn 33%"}, {"frequency_cm-1": 226, "symmetry": "Au (∥ b)", "relative_intensity": 17, "raman_active": false, "kinetic_energy": "F 80%, Mn 15%"}, {"frequency_cm-1": 239, "symmetry": "Au (∥ b)", "relative_intensity": 10, "raman_active": false, "kinetic_energy": "F 96%", "motion": "stretches Sn–F"}, {"frequency_cm-1": 257, "symmetry": "Bu (⊥ b)", "relative_intensity": 59, "raman_active": false, "kinetic_energy": "F 67%, Mn 20%"}, {"frequency_cm-1": 257, "symmetry": "Bg", "relative_intensity": null, "raman_active": true, "kinetic_energy": "F 49%, Mn 42%"}, {"frequency_cm-1": 257, "symmetry": "Ag", "relative_intensity": null, "raman_active": true, "kinetic_energy": "F 67%, Mn 24%", "motion": "stretches Sn–F"}, {"frequency_cm-1": 271, "symmetry": "Bu (⊥ b)", "relative_intensity": 10, "raman_active": false, "kinetic_energy": "F 94%", "motion": "stretches Mn–F"}, {"frequency_cm-1": 305, "symmetry": "Ag", "relative_intensity": null, "raman_active": true, "kinetic_energy": "F 98%", "motion": "stretches Mn–F"}, {"frequency_cm-1": 315, "symmetry": "Bg", "relative_intensity": null, "raman_active": true, "kinetic_energy": "F 98%", "motion": "stretches Mn–F"}, {"frequency_cm-1": 317, "symmetry": "Au (∥ b)", "relative_intensity": 8, "raman_active": false, "kinetic_energy": "F 91%", "motion": "stretches Sn–F"}, {"frequency_cm-1": 355, "symmetry": "Au (∥ b)", "relative_intensity": 24, "raman_active": false, "kinetic_energy": "F 75%, Mn 25%", "motion": "stretches Mn–F"}, {"frequency_cm-1": 355, "symmetry": "Bg", "relative_intensity": null, "raman_active": true, "kinetic_energy": "F 86%", "motion": "stretches Mn–F"}, {"frequency_cm-1": 359, "symmetry": "Bu (⊥ b)", "relative_intensity": 100, "raman_active": false, "kinetic_energy": "F 65%, Mn 34%", "motion": "stretches Mn–F"}, {"frequency_cm-1": 370, "symmetry": "Bu (⊥ b)", "relative_intensity": 21, "raman_active": false, "kinetic_energy": "F 82%, Mn 17%", "motion": "stretches Mn–F"}, {"frequency_cm-1": 376, "symmetry": "Ag", "relative_intensity": null, "raman_active": true, "kinetic_energy": "F 92%", "motion": "stretches Mn–F and Sn–F"}, {"frequency_cm-1": 409, "symmetry": "Bu (⊥ b)", "relative_intensity": 81, "raman_active": false, "kinetic_energy": "F 85%, Sn 15%", "motion": "stretches Sn–F"}, {"frequency_cm-1": 412, "symmetry": "Bg", "relative_intensity": null, "raman_active": true, "kinetic_energy": "F 85%", "motion": "stretches Mn–F"}, {"frequency_cm-1": 423, "symmetry": "Ag", "relative_intensity": null, "raman_active": true, "kinetic_energy": "F 85%, Sn 15%", "motion": "stretches Sn–F"}, {"frequency_cm-1": 432, "symmetry": "Au (∥ b)", "relative_intensity": 0, "raman_active": false, "kinetic_energy": "F 100%", "motion": "stretches Mn–F"}, {"frequency_cm-1": 439, "symmetry": "Au (∥ b)", "relative_intensity": 40, "raman_active": false, "kinetic_energy": "F 85%", "motion": "stretches Sn–F"}, {"frequency_cm-1": 455, "symmetry": "Ag", "relative_intensity": null, "raman_active": true, "kinetic_energy": "F 91%", "motion": "stretches Mn–F"}, {"frequency_cm-1": 477, "symmetry": "Bg", "relative_intensity": null, "raman_active": true, "kinetic_energy": "F 86%", "motion": "stretches Sn–F"}]}}, "structure": {"cell": {"a": 10.509, "b": 11.759, "c": 5.676, "beta": 112.1}, "sites": [["Mn", "4e", 0, 0.0775, 0.25], ["Sn", "8f", 0.1916, 0.3747, 0.2275], ["F", "8f", 0.1363, 0.0017, 0.1015], ["F", "8f", 0.1315, 0.2038, 0.4492], ["F", "8f", 0.1266, 0.4468, 0.488]], "relaxed_in": "r²SCAN+U (U = 1.7 eV on Mn)", "starting_structure": "a calculated one from the Alexandria database"}, "ground_state": {"method": "r²SCAN+U", "program": "dft", "energy_above_hull_meV_per_atom": 47, "magnetic_order": "ferromagnetic", "kind_of_order_is_decided_in_this_method": false}, "notes_on_the_results": {"notes": ["The second strongest line, at 409 cm⁻¹, is 81% as strong as the strongest, so a small error could make them change places. No line or strength counts as a value, since the structure is unstable.", "The Born charges, as means over directions and each element's atoms, are 2.36 for Mn, 2.83 for Sn and −1.34 for F. A line's dipole needn't follow from the mean Born charges, since their principal values run from 2.33 to 3.57 for Sn and from −2.57 to −0.55 for F.", "An imaginary frequency means that in r²SCAN+U the crystal would distort along that vibration. Moving the atoms along the vibration at 22i cm⁻¹ would lower the space group to C2.", "The remaining notes are on the crystal's structure and ground state.", "The magnetic order is undecided, since the lowest states are too close to rank with confidence.", "The gap depends on the order: in r²SCAN+U and on the same k-points, another state, with opposed spins and no net moment, has a gap that is 0.13 eV wider."]}, "run_times": {"this_property": ["r²SCAN+U finite-difference Γ-point phonons with their ground state (18 atoms, 36 k-points, spin-polarised): 6.3 min on 16 vCPUs (Intel Xeon).", "r²SCAN+U single point with Berry-phase polarisation (18 atoms, 36 k-points, spin-polarised): 27 s on 4 vCPUs (Intel Xeon).", "r²SCAN+U single point with Berry-phase polarisation, 27 runs (18 atoms, 36 k-points, spin-polarised): 10 to 36 s each on 16 vCPUs, summing to 10 min.", "HSE06 single point (18 atoms, 12 k-points, spin-polarised): 53 s on 16 vCPUs (Intel Xeon).", "HSE06 DFPT permittivity and Born charges with their ground state (18 atoms, 12 k-points, further k-points of its own for the field's response, spin-polarised): 4.0 min on 32 vCPUs (Intel Xeon).", "Together these used 6.8 vCPU-hours."]}}